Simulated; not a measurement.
{"film": "amorphous InGaZnO₄", "defect": "one added H", "method": "Plane-wave PAW DFT in VASP 6.6.1, with the potentials In_d, Ga_d_GW, Zn, O and H, at 450 eV, in a periodic amorphous cell of about 72 metal atoms, made self-consistent at the one k-point (¼, ¼, ¼). Each run begins with a rough one in PBEsol, which in a charged cell gives a BRMIX warning, as it starts from neutral atoms. Every run is a single point at a structure that r²SCAN relaxed in our DFT code, in a cell that a learned potential had quenched. A defect's structure is a minimum from a search about one site. It needn't be the lowest there, nor its charge the stable one. The cell has one defect for about 100 O, and a uniform background cancels any charge. Its O are matched to the perfect film's by the least movement, which also names any vacant site, and a distance from the defect is from the nearest of that site and its H. r²SCAN and LAK are meta-GGAs, and HSE06 is a screened hybrid. A shift is a core electron's binding energy, as XPS sees it, less its element's mean in the perfect cell. An initial-state shift has no hole, and is that of the depth of r²SCAN's 1s level, for the metals too. A shift with the hole comes from the cost in total energy of taking an electron from one atom's O 1s, In 3d, Ga 2p or Zn 2p shell and out of the cell, while the valence electrons relax, without spin, and the atoms and the other core electrons are held. That cost less the 1s level's depth is set against its mean over eight O, or two atoms of that metal, drawn at random from the perfect cell, and the difference is added to the initial-state shift. A defect's cell is aligned with the perfect one on the levels of the half of the atoms that lie furthest from the defect. The atoms described are any hydroxyl's O, the nearest metal to any H on metal and, where electrons are trapped, the nearby metal or pair of metals whose spheres gain most s electrons in r²SCAN. Beside an H, those must also match the metals that hold the electrons in our DFT code. If that leaves no O or no metal, the most changed one is added, which is that within 4 Å whose 1s level the defect moves most, up or down. In, Ga and Zn count as bonded to O within 2.65, 2.35 and 2.5 Å, and to H within 2.45, 2.2 and 2.25, and H to O within 1.3.", "film's_making": "The film is modelled by 8 cubic, periodic and stoichiometric cells of 168 atoms, with no surface and no hydrogen of their own. A learned potential cooled each from a melt, at 10 K/ps from 1,900 to 700 K, at no pressure. r²SCAN relaxed the cells to zero pressure, though a cube keeps a shear stress of about 1 GPa, and aged them: it put a vacancy (neutral, and +2) or a proton at each O, or a hydride beside each metal atom, relaxed, undid that and relaxed again, and kept any form that was over 0.04 eV lower with no O–O or metal–metal bond. A wider search can still find lower ones. A sputtered or ALD film isn't made so, and its structure may differ.", "known_errors": "An initial-state shift can have the wrong sign beside a defect: in our first 450 or so defects, r²SCAN's hole added 0.4 to 1.0 eV at a hydroxyl, and took 0.3 to 1.0 eV from a metal with trapped electrons, 0.2 ± 0.1 from a hydride's metal and 0.1 ± 0.2 from an O beside a vacancy. Beside a charged defect that was alone, with no free carriers, the shifts would be roughly 0.2 eV higher for each positive charge and lower for each negative one, which can be 100% of them, and that isn't added. The few drawn atoms leave the zero of the shifts with a hole unsure by about 0.04 eV, or 8% of a shift of 0.5 eV. In five defects' cells, a cutoff of 600 eV or four k-points moved r²SCAN's shifts by at most 0.01 eV, or 2% of their mean size. Between gases, such shifts were within about 5% of those of PySCF with all electrons, though each metal had only two or three gases. No larger cell was tried, and no second code has repeated a film.", "lab_check": "Against hydroxyls' measured O 1s shifts in eight crystalline hydroxides and oxyhydroxides, r²SCAN's were 14% (0.16 eV) off on average, mostly too small, which passes our bar of 25%. LAK's and HSE06's were 12% off. In amorphous InGaZnO₄, ZnGa₂O₄ and ZnAl₂O₄, seven separations of O 1s from a metal's line, less the same in that metal's own oxide, were 92% (0.23 eV) off in r²SCAN, which misses that bar, though the sources themselves scatter by 0.1 to 0.3 eV. The shifts of metal–metal bonds in GaSe and InSe had the right sign and were 33% too small, but are too few for a test. No shift at a vacancy or a hydride was checked.", "series": "XPS shifts: added H atoms in amorphous InGaZnO₄", "cell": {"name": "cell 3, site 110", "atoms_with_no_defect": "In24 Ga24 Zn24 O96", "side_Å": 12.92, "film's_density_g/cm³": 5.84}, "charge": "−1", "hydrogen_is": "a hydroxyl", "atoms_within_4_Å_of_the_defect_or_described_below,_by_their_numbers_in_this_cell,_xyz_in_Å": "H 168: 0.00 0.00 0.00; O 161: 0.05 -0.79 0.59; O 128: -0.20 1.71 -0.81; Ga 42: 0.61 -0.22 2.30; Zn 62: -1.84 1.84 0.34; In 12: 0.78 -2.66 -0.58; O 114: 2.39 -1.04 -1.65; Ga 33: 1.17 2.90 -0.14; O 110: -3.06 0.45 1.03; O 137: -0.11 -2.20 -2.45; O 135: 2.31 0.30 2.34; Zn 61: -0.42 1.84 -2.74; Zn 52: -1.47 -0.97 -2.84; O 87: -0.82 0.37 3.31; O 147: 2.87 1.99 -0.22; Zn 51: 1.20 -0.90 -3.18; Ga 46: 3.29 0.49 -1.21; O 130: 2.05 -2.74 1.10; O 77: -3.07 -0.29 -2.02; O 84: -2.64 -2.83 -0.39; In 4: -3.72 -1.12 -0.09; O 91: -0.17 0.30 -3.89; O 131: 0.88 -1.74 3.47; O 118: -0.32 -3.89 0.80; O 103: -1.75 3.16 1.71; In 15: 0.14 4.04 2.01", "about_this_form": ["Its H is bonded as at charge +1, and metals nearby trap the two further electrons. Except in Ga-rich films with no In, such forms nearly always lie over their site's form at +1 in HSE06, even with the Fermi level at the conduction edge.", "The film doesn't go back once this defect is undone, so its changes include a lasting rearrangement."], "atoms": [{"line": "O 1s of atom 161", "is": "a hydroxyl's O", "neighbours_(and_how_many_O_each_metal_has)": "Ga at 1.90 Å (4 O), In at 2.32 Å (6 O); H at 0.982 Å", "from_the_defect_Å": 0.98, "in_the_perfect_film": "Ga at 1.84 Å (4 O), Zn at 1.93 Å (4 O), Zn at 1.97 Å (4 O)", "moved_from_there_Å": 3.03, "initial-state_shift_in_r²SCAN_eV": 0.59, "of_which_the_change_from_the_perfect_film_eV": 0.35, "shift_with_the_hole_eV": {"r²SCAN": 1.29, "LAK": 1.45, "HSE06": 1.32}}, {"line": "In 3d of atom 15", "is": "a metal with a share of the trapped electrons", "neighbours": "O at 2.11, 2.12, 2.26 and 2.41 Å; nearest metal Ga at 2.64 Å", "from_the_defect_Å": 4.52, "in_the_perfect_film": "O at 2.02, 2.04, 2.06, 2.11 and 2.55 Å; nearest metal Ga at 3.00 Å", "moved_from_there_Å": 0.43, "s_electrons_gained_in_r²SCAN": 0.09, "initial-state_shift_in_r²SCAN_eV": 0.08, "of_which_the_change_from_the_perfect_film_eV": 0.32, "shift_with_the_hole_eV": {"r²SCAN": -0.3, "LAK": -0.32, "HSE06": -0.35}}, {"line": "Ga 2p of atom 33", "is": "a metal with a share of the trapped electrons", "neighbours": "O at 1.89, 1.93 and 1.93 Å; nearest metal In at 2.64 Å", "from_the_defect_Å": 3.13, "in_the_perfect_film": "O at 1.80, 1.84, 1.87 and 1.88 Å; nearest metal Ga at 2.99 Å", "moved_from_there_Å": 0.29, "s_electrons_gained_in_r²SCAN": 0.09, "initial-state_shift_in_r²SCAN_eV": 0.28, "of_which_the_change_from_the_perfect_film_eV": 0.31, "shift_with_the_hole_eV": {"r²SCAN": -0.16, "LAK": -0.2, "HSE06": -0.17}}], "other_atoms_within_4_Å": {"columns": "the atom (and its neighbours), its distance from the defect in Å, its initial-state shift in r²SCAN, and the change in that from the perfect film, in eV", "rows": ["O 128 (GaZn2, was InGaZn) 1.90 0.29 0.23", "Ga 42 (4 O) 2.39 0.04 -0.20", "Zn 62 (4 O) 2.62 -0.30 0.12", "In 12 (6 O) 2.83 0.10 -0.06", "O 114 (InGaZn2) 3.08 0.50 0.02", "O 110 (In2Zn) 3.26 -0.17 -0.03", "O 137 (InZn3) 3.30 -0.04 0.03", "O 135 (InGaZn) 3.30 -0.63 -0.48", "Zn 61 (4 O) 3.33 0.24 0.14", "Zn 52 (4 O) 3.34 0.32 0.00", "O 87 (In2Ga) 3.43 -0.09 -0.16", "O 147 (InGa2) 3.49 0.43 0.14", "Zn 51 (4 O) 3.51 0.24 0.03", "Ga 46 (4 O) 3.54 0.64 0.17", "O 130 (InGa2) 3.59 -0.71 -0.13", "O 77 (In3Zn) 3.69 0.39 -0.02", "O 84 (In2Ga) 3.89 -0.53 0.10", "In 4 (5 O) 3.89 -0.14 -0.01", "O 91 (Zn4) 3.91 0.01 -0.02", "O 131 (In2Ga2) 3.98 0.24 -0.36", "O 118 (In2Ga2, was In2Ga) 3.98 -0.53 -0.03", "O 103 (InGaZn) 4.00 -0.70 -0.20"]}, "initial-state_shifts_in_r²SCAN_of_the_cell's_95_O_other_than_a_hydroxyl's": {"mean_change_from_the_perfect_film_of_the_14_within_4_Å_eV": -0.06, "greatest_eV": {"here": 0.92, "at_the_same_sites_in_the_perfect_film": 1.0}, "number_over_+0.8_eV": {"here": 1, "at_the_same_sites_in_the_perfect_film": 2}}, "rough_addition_to_the_shifts_beside_the_defect_if_it_were_alone,_with_no_background_or_free_carriers,_as_a_point_charge_in_the_film's_calculated_static_permittivity_eV": -0.2, "mean_seconds_for_one_hole_on_16_vCPUs,_with_the_last_two_starting_from_r²SCAN's_orbitals": {"the start in PBEsol": 230, "r²SCAN": 438, "LAK": 489, "HSE06": 2480}, "run_times": ["r²SCAN ground state, with core levels and field gradients, in VASP, 2 runs (168 to 169 atoms): 440 to 727 s each on 16 vCPUs (AMD EPYC).", "single points with a core hole in r²SCAN, then LAK, then HSE06, in VASP, 3 runs (169 atoms): 2,811 to 5,244 s each on 16 vCPUs (AMD EPYC, Intel Xeon).", "LAK ground state, with core levels and field gradients, in VASP (169 atoms): 579 s on 16 vCPUs (Intel Xeon).", "HSE06 ground state, with core levels and field gradients, in VASP (169 atoms): 2,408 s on 16 vCPUs (AMD EPYC)."]}